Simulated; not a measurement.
{"material": "Yb on AlGaAs₂(001)", "family": "semiconductors under one contact", "design": {"semiconductor": "AlGaAs2", "face": "(001)", "contact": "Yb"}, "name": "Yb on AlGaAs₂(001)", "semiconductor": "AlGaAs2", "semiconductor_face": "(001)", "contact": "Yb", "contact_structure": "fcc", "contact_space_group": "Fm-3m", "spin": "none, so any magnetic order is left out", "terminating_element": null, "segregated_element": null, "method": "Periodic cells of alternating semiconductor and contact, each with two interfaces and its own orientation of the contact, which takes the strain. The learned potential PET-MAD chose each cell's endings and arrangement. Our DFT code then relaxed all but the semiconductor's middle in r²SCAN (PAW, 480 eV). A barrier joins r²SCAN's Fermi level to the bulk's HSE06 band edges through the electrostatic potential in that middle, with spin–orbit coupling in the valence edge. It and the interface energy are means of the cell's two interfaces. The interface energy is against the bulk semiconductor and the strained contact, whose strain energy is r²SCAN's, at the chemical potentials given, which are in the middle of any range that is left free, and against the pure element for any added atoms. What any stress in that crystal adds to their difference is taken out. The comparison with measurements doesn't test that strain energy. The interface energy with no reservoir has each cell at the potentials that favour it least, of those that the two crystals allow with the difference between the two mixed elements held as given. A relaxation has settled once its forces are under 0.12 eV/Å and the next step promises under 0.03 eV, or once they are under 0.35 eV/Å and two steps have gained under 0.03 eV.", "check_against_measurements": {"summary": "The calculated electron barriers were compared with 84 published values, for cleanly laid metals and a few silicides on 16 semiconductors, and their difference between two semiconductors under one contact was 0.42 eV off (root mean square), or 0.38 eV without two partly finished cases. Diamond, SiC, GaN and ZnO were then set aside, as their barriers had been 0.6 to 1.2 eV off in separate checks of changing the contact, and on the other eleven it was 0.30 eV off, against 0.58 eV for predicting none, with barriers that were 0.16 eV too low on average, and nearly 0.4 eV on ZnS, ZnTe and CdTe. The difference between two contacts on one III–V crystal was worse than predicting none, and so was that between two nitrides or other such compounds on Si or Ge. On Ge, counting a later comparison, six of the seven contacts that were calculated under 0.35 eV measure 0.49 to 0.60. The ordered alloys, InAs, GaSb, AlSb, AlP, BP, BAs, BeTe, CdSe, the polar faces of CdS, compound contacts on any of these but Si and Ge, hole barriers, interface energies and the effect of changing the face are unchecked.", "properties": {"electron barrier": {"bar": "missed, with an error in a change of 0.42 eV, against a bar of 0.40 and 1.50 for predicting no change, once two partly finished cases are counted", "least_change_taken_as_resolved": "0.45 eV"}}, "failed": {"a barrier's change between two contacts on one III–V crystal": "an error in a change of 0.22 eV, against a bar of 0.40 and 0.17 for predicting no change", "a barrier's change between two nitrides or other such compounds on Si or Ge": "an error in a change of 0.36 eV, against a bar of 0.40 and 0.26 for predicting no change"}}, "notes": ["arsenic's chemical potential is against its layers as r²SCAN relaxed them, which lie much further apart than in grey arsenic", "every interface is clean and at 0 K; the search lets the outer 3 to 4 Å of each crystal mix, which for a reactive metal can take up most or all of the contact, as that may be only 11 Å thick", "the search is short and can miss the lowest arrangement, and the barriers have no image lowering or band bending", "the k-mesh is shifted to leave out the zone's centre, so states at a band's very edge aren't sampled; a negative barrier means that the Fermi level lies in the band, and its size is rough", "VASP supplied the band edges' small steps from the k-mesh to the true extrema, and the spin–orbit shift", "the two mixed elements' chemical potentials differ as the energies of formation of AlAs and GaAs do, or as nearly as the contact allows", "AlGaAs₂ is an ordered crystal, which stands for the alloy with equal parts", "a parent compound's calculated gap is 0.2 to 0.4 eV too narrow, so this crystal's is probably narrower than the real alloy's"], "caution": "Some of these results are doubtful; see the notes after them.", "electron_barrier_eV": 0.14, "hole_barrier_eV": 1.6, "hse06_band_gap_eV": 1.74, "interface_energy_J_per_m2": -2.5, "interface_energy_with_no_reservoir_J_per_m2": -2.14, "values_are": "means over the cells", "cells_without_a_result": 0, "barrier_standard_error_eV": 0.18, "barrier_standard_error_is": "from these cells' scatter", "chemical_potentials_against_the_elements_eV": {"Al": -0.79, "Ga": -0.45, "As": -0.45, "Yb": 0.0}, "cells": [{"contact_face": "(311)", "contact_strains_percent": [2.9, -6.9], "area_angstrom2": 64.5, "formula": "Al16As38Ga15Yb23", "electron_barrier_eV": -0.04, "hole_barrier_eV": 1.78, "interface_energy_J_per_m2": -2.73, "k_mesh": [4, 4, 1], "largest_force_eV_per_angstrom": 0.101, "relaxation_settled": true, "thickest_mixed_layer_angstrom": 6.2, "contact_atoms": 23, "contact_atoms_over_3.6_angstrom_from_the_semiconductors": 0, "structure_from_the_learned_potential": {"lattice_angstrom": [[8.029, 0.0, 0.0], [0.0, 8.029, 0.0], [1.107, -3.9, 37.062]], "species": ["As", "As", "Yb", "Yb", "Yb", "Yb", "Yb", "As", "As", "As", "As", "Al", "Al", "Al", "Al", "As", "As", "As", "As", "Ga", "Ga", "Ga", "Ga", "As", "As", "As", "As", "Al", "Al", "Al", "Al", "As", "As", "As", "As", "Ga", "Ga", "Ga", "Ga", "As", "As", "As", "As", "Al", "Al", "Al", "Al", "As", "As", "As", "As", "Ga", "Ga", "Ga", "Ga", "As", "As", "As", "As", "Al", "Al", "Al", "Al", "As", "As", "As", "As", "Yb", "Yb", "Ga", "Ga", "As", "As", "Yb", "Yb", "Yb", "As", "Yb", "As", "Ga", "Yb", "Yb", "Yb", "Yb", "Yb", "Yb", "Yb", "Yb", "Yb", "Yb", "Yb", "Yb"], "cartesian_positions_angstrom": [[7.849, 2.089, -15.324], [3.886, 5.991, -16.041], [1.458, 7.672, -15.394], [4.055, 1.999, -12.474], [8.005, 2.014, -12.44], [4.036, 6.047, -12.744], [8.017, 6.036, -12.399], [2.043, -0.008, -11.545], [2.041, 4.027, -11.571], [6.005, 0.0, -11.468], [5.993, 4.045, -11.499], [2.029, 2.022, -9.94], [2.061, 6.03, -9.948], [6.007, 2.022, -9.893], [5.978, 6.023, -9.906], [0.014, 2.016, -8.543], [0.013, 6.021, -8.573], [4.005, 2.014, -8.505], [4.007, 6.026, -8.488], [0.01, 4.032, -7.107], [4.01, 4.019, -7.062], [0.009, -0.008, -7.114], [4.014, 0.007, -7.065], [6.037, 0.0, -5.686], [6.034, 4.015, -5.685], [2.0, 0.0, -5.679], [2.001, 4.015, -5.675], [6.022, 6.022, -4.256], [6.022, 2.007, -4.256], [2.007, 6.022, -4.256], [2.007, 2.007, -4.256], [0.0, 6.022, -2.844], [0.0, 2.007, -2.844], [4.015, 6.022, -2.844], [4.015, 2.007, -2.844], [0.0, 0.0, -1.422], [0.0, 4.015, -1.422], [4.015, 0.0, -1.422], [4.015, 4.015, -1.422], [6.022, 0.0, 0.0], [6.022, 4.015, 0.0], [2.007, 0.0, 0.0], [2.007, 4.015, 0.0], [6.022, 6.022, 1.411], [6.022, 2.007, 1.411], [2.007, 6.022, 1.411], [2.007, 2.007, 1.411], [0.0, 6.022, 2.822], [0.0, 2.007, 2.822], [4.015, 6.022, 2.822], [4.015, 2.007, 2.822], [0.0, 0.0, 4.245], [0.0, 4.015, 4.245], [4.015, 0.0, 4.245], [4.015, 4.015, 4.245], [6.025, -0.063, 5.683], [6.024, 4.079, 5.686], [2.009, -0.06, 5.685], [2.006, 4.077, 5.69], [2.003, 2.017, 6.94], [6.028, 2.017, 6.931], [2.003, 6.016, 7.217], [6.026, 6.014, 7.215], [8.019, 1.848, 8.376], [4.006, 6.085, 8.783], [4.027, 1.85, 8.355], [0.006, 6.095, 8.792], [6.007, 0.192, 9.882], [2.023, 0.294, 9.899], [4.012, 3.779, 9.734], [-0.006, 3.796, 9.739], [5.999, 3.665, 11.357], [2.026, 3.595, 11.334], [0.068, 5.83, 12.037], [4.104, 1.898, 12.915], [3.934, 5.835, 12.017], [6.008, 7.622, 13.017], [7.979, 1.938, 12.685], [1.968, 7.824, 12.98], [4.765, 2.173, 16.266], [3.667, -0.577, 15.461], [6.088, 4.589, 14.912], [2.014, 3.919, 15.34], [4.276, 4.639, 18.331], [7.361, 2.905, 18.006], [-0.199, -0.064, 15.503], [2.507, 1.497, 18.501], [5.659, -0.136, 18.619], [0.959, 6.146, 18.692], [3.448, 7.678, 21.742], [6.53, 4.64, 21.459], [-0.35, 0.808, 21.542]]}, "structure_relaxed_in_r2scan": {"lattice_angstrom": [[8.029, 0.0, 0.0], [0.0, 8.029, 0.0], [0.904, -3.665, 35.523]], "species": ["As", "As", "Yb", "Yb", "Yb", "Yb", "Yb", "As", "As", "As", "As", "Al", "Al", "Al", "Al", "As", "As", "As", "As", "Ga", "Ga", "Ga", "Ga", "As", "As", "As", "As", "Al", "Al", "Al", "Al", "As", "As", "As", "As", "Ga", "Ga", "Ga", "Ga", "As", "As", "As", "As", "Al", "Al", "Al", "Al", "As", "As", "As", "As", "Ga", "Ga", "Ga", "Ga", "As", "As", "As", "As", "Al", "Al", "Al", "Al", "As", "As", "As", "As", "Yb", "Yb", "Ga", "Ga", "As", "As", "Yb", "Yb", "Yb", "As", "Yb", "As", "Ga", "Yb", "Yb", "Yb", "Yb", "Yb", "Yb", "Yb", "Yb", "Yb", "Yb", "Yb", "Yb"], "cartesian_positions_angstrom": [[7.924, 2.005, -14.832], [3.921, 5.946, -15.612], [1.718, 7.834, -14.82], [4.041, 2.015, -12.445], [8.009, 2.005, -12.069], [4.006, 6.041, -12.582], [8.03, 6.044, -12.216], [2.049, -0.013, -11.593], [2.053, 4.019, -11.572], [5.966, -0.003, -11.56], [5.98, 4.064, -11.571], [2.087, 2.005, -9.944], [2.062, 6.03, -9.968], [5.938, 2.021, -9.93], [5.958, 6.036, -9.963], [0.001, 2.011, -8.604], [-0.003, 6.027, -8.604], [4.008, 2.011, -8.463], [4.009, 6.026, -8.501], [-0.002, 4.023, -7.158], [4.009, 4.031, -7.062], [0.0, -0.001, -7.158], [4.014, -0.01, -7.062], [6.043, -0.0, -5.684], [6.04, 4.016, -5.684], [1.986, 0.001, -5.683], [1.983, 4.017, -5.682], [6.022, 6.022, -4.256], [6.022, 2.007, -4.256], [2.007, 6.022, -4.256], [2.007, 2.007, -4.256], [0.0, 6.022, -2.844], [0.0, 2.007, -2.844], [4.015, 6.022, -2.844], [4.015, 2.007, -2.844], [0.0, 0.0, -1.422], [0.0, 4.015, -1.422], [4.015, 0.0, -1.422], [4.015, 4.015, -1.422], [6.022, 0.0, 0.0], [6.022, 4.015, 0.0], [2.007, 0.0, 0.0], [2.007, 4.015, 0.0], [6.022, 6.022, 1.411], [6.022, 2.007, 1.411], [2.007, 6.022, 1.411], [2.007, 2.007, 1.411], [0.0, 6.022, 2.822], [0.0, 2.007, 2.822], [4.015, 6.022, 2.822], [4.015, 2.007, 2.822], [0.0, 0.0, 4.245], [0.0, 4.015, 4.245], [4.015, 0.0, 4.245], [4.015, 4.015, 4.245], [6.03, -0.034, 5.697], [6.032, 4.021, 5.675], [2.013, -0.026, 5.695], [2.011, 4.023, 5.675], [2.031, 2.024, 7.072], [6.055, 2.021, 7.067], [2.042, 5.979, 7.153], [6.047, 5.97, 7.161], [8.059, 1.893, 8.574], [4.041, 6.048, 8.673], [4.052, 1.891, 8.529], [0.045, 6.09, 8.664], [6.043, 0.016, 9.61], [2.078, 0.047, 9.637], [4.076, 3.87, 9.921], [0.065, 3.945, 9.884], [6.076, 3.908, 11.608], [2.123, 3.864, 11.642], [0.139, 5.942, 12.061], [4.19, 1.895, 12.598], [4.057, 5.967, 11.975], [6.118, 7.842, 12.449], [8.093, 1.906, 12.119], [2.074, 7.956, 12.496], [4.635, 2.08, 15.811], [3.229, -0.547, 15.129], [6.097, 4.528, 14.651], [2.029, 3.669, 14.829], [4.206, 4.551, 17.624], [7.063, 2.716, 17.575], [-0.825, 0.299, 15.08], [2.306, 1.653, 17.833], [5.269, -0.233, 18.11], [0.73, 6.127, 17.806], [2.966, 8.184, 20.85], [6.698, 4.518, 20.584], [-0.78, 0.687, 20.712]]}}, {"contact_face": "(100)", "contact_strains_percent": [-2.4, -2.4], "area_angstrom2": 64.5, "formula": "Al15As37Ga16Yb24", "electron_barrier_eV": 0.32, "hole_barrier_eV": 1.42, "interface_energy_J_per_m2": -2.27, "rough_electron_barriers_at_the_semiconductors_upper_and_lower_faces_from_the_field_in_its_middle_eV": [0.25, 0.38], "k_mesh": [4, 4, 1], "largest_force_eV_per_angstrom": 0.056, "relaxation_settled": true, "thickest_mixed_layer_angstrom": 5.7, "contact_atoms": 24, "contact_atoms_over_3.6_angstrom_from_the_semiconductors": 2, "structure_from_the_learned_potential": {"lattice_angstrom": [[8.029, 0.0, 0.0], [0.0, 8.029, 0.0], [-0.276, -2.054, 37.782]], "species": ["Yb", "Yb", "Yb", "Yb", "Yb", "As", "Yb", "Yb", "Yb", "As", "As", "As", "Al", "Yb", "Al", "Al", "Yb", "As", "As", "As", "As", "Ga", "Ga", "Ga", "Ga", "As", "As", "As", "As", "Al", "Al", "Al", "Al", "As", "As", "As", "As", "Ga", "Ga", "Ga", "Ga", "As", "As", "As", "As", "Al", "Al", "Al", "Al", "As", "As", "As", "As", "Ga", "Ga", "Ga", "Ga", "As", "As", "As", "As", "Al", "Al", "Al", "Al", "As", "As", "As", "As", "Ga", "Ga", "Ga", "Ga", "Yb", "Yb", "Yb", "Yb", "As", "As", "As", "Yb", "Yb", "Yb", "Yb", "Yb", "As", "As", "Yb", "Yb", "Yb", "Yb", "Yb"], "cartesian_positions_angstrom": [[2.001, 7.605, -16.093], [6.053, 0.518, -16.386], [5.129, 4.568, -16.25], [1.01, 3.537, -15.799], [7.345, 1.896, -12.967], [1.528, 0.043, -13.133], [3.608, 6.034, -13.052], [7.347, 6.164, -13.294], [3.639, 2.045, -13.298], [1.327, 4.059, -12.557], [5.446, 8.04, -11.529], [5.391, 4.018, -11.482], [7.717, 4.104, -10.633], [2.074, 8.045, -10.058], [5.763, 1.907, -9.925], [5.789, 6.168, -9.936], [2.584, 3.991, -9.872], [8.066, 5.965, -8.889], [8.059, 2.117, -8.938], [3.922, 1.931, -8.393], [3.923, 6.098, -8.424], [8.015, 4.022, -7.215], [8.003, 8.071, -7.232], [4.059, 4.024, -7.005], [4.029, -0.009, -6.918], [6.086, 0.0, -5.669], [6.084, 4.014, -5.691], [1.943, -0.0, -5.682], [1.973, 4.016, -5.716], [6.022, 6.022, -4.256], [6.022, 2.007, -4.256], [2.007, 6.022, -4.256], [2.007, 2.007, -4.256], [0.0, 6.022, -2.844], [0.0, 2.007, -2.844], [4.015, 6.022, -2.844], [4.015, 2.007, -2.844], [0.0, 0.0, -1.422], [0.0, 4.015, -1.422], [4.015, 0.0, -1.422], [4.015, 4.015, -1.422], [6.022, 0.0, 0.0], [6.022, 4.015, 0.0], [2.007, 0.0, 0.0], [2.007, 4.015, 0.0], [6.022, 6.022, 1.411], [6.022, 2.007, 1.411], [2.007, 6.022, 1.411], [2.007, 2.007, 1.411], [0.0, 6.022, 2.822], [0.0, 2.007, 2.822], [4.015, 6.022, 2.822], [4.015, 2.007, 2.822], [0.0, 0.0, 4.245], [0.0, 4.015, 4.245], [4.015, 0.0, 4.245], [4.015, 4.015, 4.245], [6.037, -0.019, 5.711], [6.033, 4.023, 5.707], [1.997, -0.022, 5.665], [2.001, 4.027, 5.66], [1.992, 2.006, 7.006], [6.003, 2.005, 7.085], [1.974, 6.014, 7.081], [6.012, 6.014, 7.149], [3.95, 1.98, 8.455], [8.077, 2.03, 8.553], [3.956, 6.014, 8.548], [0.03, 6.012, 8.659], [0.891, 0.053, 9.832], [0.91, 3.986, 9.904], [3.612, 0.038, 10.035], [3.612, 3.953, 10.008], [6.09, 2.005, 10.801], [5.944, 5.969, 11.044], [2.051, 6.116, 11.873], [2.251, 2.015, 11.994], [7.812, 0.079, 12.277], [7.97, 3.976, 12.457], [4.277, 5.49, 13.68], [5.431, 2.9, 14.33], [7.001, 6.194, 14.454], [0.544, 1.234, 15.201], [1.979, 4.477, 15.18], [3.769, -0.266, 15.381], [3.377, 2.322, 16.714], [7.346, 3.859, 16.533], [8.087, 6.48, 18.072], [4.677, 4.899, 17.875], [1.319, 3.191, 18.745], [6.115, 1.429, 17.972], [3.048, 0.03, 19.161]]}, "structure_relaxed_in_r2scan": {"lattice_angstrom": [[8.029, 0.0, 0.0], [0.0, 8.029, 0.0], [-0.517, -1.87, 36.442]], "species": ["Yb", "Yb", "Yb", "Yb", "Yb", "As", "Yb", "Yb", "Yb", "As", "As", "As", "Al", "Yb", "Al", "Al", "Yb", "As", "As", "As", "As", "Ga", "Ga", "Ga", "Ga", "As", "As", "As", "As", "Al", "Al", "Al", "Al", "As", "As", "As", "As", "Ga", "Ga", "Ga", "Ga", "As", "As", "As", "As", "Al", "Al", "Al", "Al", "As", "As", "As", "As", "Ga", "Ga", "Ga", "Ga", "As", "As", "As", "As", "Al", "Al", "Al", "Al", "As", "As", "As", "As", "Ga", "Ga", "Ga", "Ga", "Yb", "Yb", "Yb", "Yb", "As", "As", "As", "Yb", "Yb", "Yb", "Yb", "Yb", "As", "As", "Yb", "Yb", "Yb", "Yb", "Yb"], "cartesian_positions_angstrom": [[2.077, 7.659, -15.557], [6.037, 0.647, -15.933], [4.954, 4.641, -15.861], [0.884, 3.309, -15.493], [7.481, 1.914, -12.62], [1.537, 0.069, -12.743], [3.543, 6.125, -12.748], [7.402, 6.22, -13.187], [3.587, 2.055, -13.108], [1.396, 4.119, -12.654], [5.479, 8.07, -11.616], [5.309, 4.059, -11.599], [7.662, 4.222, -10.761], [1.83, 8.064, -9.784], [5.662, 1.968, -10.0], [5.719, 6.181, -10.005], [2.392, 3.998, -9.854], [7.99, 5.961, -9.002], [7.992, 2.215, -9.178], [3.817, 1.942, -8.465], [3.828, 6.105, -8.508], [7.959, 4.037, -7.322], [8.107, 8.16, -7.251], [3.985, 4.03, -7.053], [4.038, -0.007, -6.942], [6.121, 0.0, -5.683], [6.038, 4.014, -5.729], [2.003, -0.004, -5.598], [1.916, 4.015, -5.725], [6.022, 6.022, -4.256], [6.022, 2.007, -4.256], [2.007, 6.022, -4.256], [2.007, 2.007, -4.256], [0.0, 6.022, -2.844], [0.0, 2.007, -2.844], [4.015, 6.022, -2.844], [4.015, 2.007, -2.844], [0.0, 0.0, -1.422], [0.0, 4.015, -1.422], [4.015, 0.0, -1.422], [4.015, 4.015, -1.422], [6.022, 0.0, 0.0], [6.022, 4.015, 0.0], [2.007, 0.0, 0.0], [2.007, 4.015, 0.0], [6.022, 6.022, 1.411], [6.022, 2.007, 1.411], [2.007, 6.022, 1.411], [2.007, 2.007, 1.411], [0.0, 6.022, 2.822], [0.0, 2.007, 2.822], [4.015, 6.022, 2.822], [4.015, 2.007, 2.822], [0.0, 0.0, 4.245], [0.0, 4.015, 4.245], [4.015, 0.0, 4.245], [4.015, 4.015, 4.245], [6.04, -0.025, 5.71], [6.036, 4.008, 5.703], [2.001, -0.032, 5.67], [2.005, 4.008, 5.654], [2.037, 1.993, 7.044], [6.024, 1.992, 7.118], [2.028, 5.989, 7.101], [6.038, 5.998, 7.158], [3.989, 1.972, 8.516], [8.107, 2.009, 8.576], [4.007, 5.966, 8.553], [0.068, 5.976, 8.646], [0.911, 0.0, 9.845], [0.908, 3.973, 9.967], [3.685, -0.019, 10.066], [3.704, 3.939, 10.116], [6.147, 1.944, 10.785], [5.922, 5.947, 11.047], [2.023, 6.113, 11.85], [2.162, 1.981, 11.889], [7.796, 0.024, 12.169], [7.889, 3.955, 12.446], [4.218, 5.64, 13.668], [5.313, 3.079, 14.141], [6.924, 6.299, 14.295], [0.404, 1.418, 14.852], [1.897, 4.481, 14.908], [3.665, 0.022, 14.986], [3.398, 2.475, 16.511], [7.25, 4.005, 16.228], [8.003, 6.583, 17.588], [4.576, 5.115, 17.21], [1.279, 3.382, 18.203], [6.081, 1.553, 17.507], [2.869, 0.25, 18.472]]}}], "notes_on_the_results": {"notes": ["in cells 1 and 2 the two interfaces together are rich in the semiconductor's anions, as the search could choose among a face's endings and add atoms; a real contact with fewer to draw on could have another barrier", "in cell 1 none of the contact's atoms is clear of the semiconductor's, so the Fermi level is the reacted layer's, which needn't be a metal", "Yb's 4f shell is in the valence; the metal's lattice, and so the strain energy that the interface energy rests on, depends on how that shell is treated", "a thin film of so reactive a metal may not keep the strain whose energy is taken out of the interface energy, and that strain energy is worth about 0.05 J/m², or 2% of the interface energy", "in cell 2 part of the thin contact has sheared or left its crystal's sites, and the interface energy includes what that gained", "at electron barriers under 0.18 eV the Fermi level is inside r²SCAN's own conduction band, whose electrons may hold the barrier up", "in all of its cells the two crystals have mixed, so the interface isn't abrupt: the barrier there is that of the mixed layer found, and not of the contact's own crystal and face, and the interface energy includes the heat of that reaction, as far as this thin cell and short search let it go", "the search could add or remove atoms at the chemical potentials given, as if from a reservoir, and the interface energy includes what that gained; had the two crystals been their only source, with pure elements left over or the alloy's proportions shifted, the same cells would give −2.14 J/m², or less if those elements reacted in turn", "in cell 1 the thin contact has sheared, changed its structure or lost its order, as most atoms in its middle have left its crystal's sites, and the interface energy includes what that gained", "the learned potential has this contact's own cell up to 9% from r²SCAN's, so its choice of cells is less sure", "along (001) this ordered alloy is a stack of pure planes, and the search tried only three of each face's four endings, so which parent compound's layer meets the contact, and a surplus of up to a plane, may come from that limit or from only a slight preference"]}, "run_times": ["structure search with the learned potential PET-MAD, 2 runs (92 atoms): 394 to 421 s each on 16 vCPUs (AMD EPYC).", "r²SCAN relaxation in our DFT code, 2 runs (92 atoms): 1,518 to 1,870 s each on 16 vCPUs (Intel Xeon).", "r²SCAN single point in our DFT code, 2 runs (92 atoms): 619 to 1,305 s each on 16 vCPUs (AMD EPYC, Intel Xeon).", "r²SCAN relaxation of the bulk contact, strained and unstrained, in our DFT code, 2 runs (1 atoms): 19 to 27 s each on 4 vCPUs (AMD EPYC)."]}